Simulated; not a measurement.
{"formula": "Tl3Er2YS6", "space_group": "C2/m", "property": "relaxed structure and formation energy", "method": {"name": "r²SCAN+rVV10", "program": "our DFT code"}, "notes": ["A learned potential took the relaxation's first steps, and DFT finished it. No distortion of lower symmetry was looked for, except any that an order of spins or orbitals brings, so the crystal may be unstable against one.", "The values with spin–orbit coupling rest on a further run, with no atom moved. All the others leave it out. In our tests on six compounds, our DFT code and VASP differed by 0.01 eV per atom on average in the coupling's effect on the formation energy.", "The hull is built from a list of measured and predicted phases of these elements, in the same method. Most of those were relaxed by a learned potential and then loosely by DFT, which in a few left the potential's cell as it was.", "A label such as Tl1 counts that element's sites, in the structure's order.", "Our list of phases has no other structure of this formula, so none was compared.", "Er is calculated as trivalent, with its 4f electrons held in the core, so their moment and levels are left out. Its PAW file is pslibrary's, regenerated with an added f projector that was set by agreement with VASP.", "Holding 4f in the core leaves false steps in formation energy from one lanthanide to the next. The energy above the hull mostly cancels these steps. A frozen 4f shell overstates the lanthanides' contraction. In our r²SCAN tests against measured cells, insulators' volumes were typically 2% too large with Pr or Nd and 1 to 2% too small with Dy to Tm, against 0.5% too large with Y, La or Lu.", "The gap in r²SCAN+rVV10 is typically 20 to 30% too narrow, by our tests.", "With spin–orbit coupling a gap in r²SCAN+rVV10 is usually too narrow, so it needn't be nearer the real one than the gap without.", "Its values with spin–orbit coupling are our DFT code's without it, plus the changes that VASP finds in r²SCAN, since our DFT code can't add it with our PAW files that hold 4f electrons in the core."], "structure": {"cell": {"a": 6.861, "b": 11.885, "c": 7.804, "beta": 107.05}, "sites": [["Tl", "2a", 0, 0, 0], ["Tl", "4g", 0, 0.3338, 0], ["Er", "4h", 0, 0.1667, 0.5], ["Y", "2d", 0, 0.5, 0.5], ["S", "4i", 0.2299, 0, 0.6982], ["S", "8j", 0.2345, 0.3319, 0.6989]], "relaxed_in": "r²SCAN+rVV10", "before_relaxation": {"source": "a calculated one from the Alexandria database", "space_group": "C2/m", "cell": {"a": 6.943, "b": 12.026, "c": 7.871, "beta": 107.1}, "sites": [["Tl", "2a", 0, 0, 0], ["Tl", "4g", 0, 0.3336, 0], ["Er", "4h", 0, 0.1667, 0.5], ["Y", "2d", 0, 0.5, 0.5], ["S", "4i", 0.2295, 0, 0.6965], ["S", "8j", 0.2337, 0.332, 0.6969]]}}, "values": {"formation_energy_eV_per_atom": -1.739, "energy_above_hull_meV_per_atom": 0, "band_gap_eV": 1.63, "gap_is_direct": false, "least_direct_gap_eV": 2.18, "density_g_per_cm3": 6.71, "volume_Å3_per_atom": 25.35, "magnetic_order_without_4f_moments": "none", "formation_energy_with_spin_orbit_eV_per_atom": -1.704, "band_gap_with_spin_orbit_eV": 1.52, "least_direct_gap_with_spin_orbit_eV": 1.96, "dimensions_of_bonding": 3, "is_polar": false, "nearest_neighbours_Å": {"Er–S": 2.72, "Y–S": 2.74, "Tl–S": 3.2}, "neighbours": {"Tl1": "6 S (2 at 3.20 and 4 at 3.21 Å) [TlS₆ octahedron, angles 76 to 104°]", "Tl2": "6 S (2 at 3.20 and 4 at 3.21 Å) [TlS₆ octahedron, angles 76 to 104°]", "Er": "6 S at 2.72 Å [ErS₆ octahedron, angles 86 to 93°]", "Y": "6 S at 2.74 Å [YS₆ octahedron, angles 86 to 94°]", "S1": "2 Er at 2.72 Å, 1 Y at 2.74 Å and 3 Tl (1 at 3.20 and 2 at 3.21 Å)", "S2": "2 Er at 2.72 Å, 1 Y at 2.74 Å and 3 Tl (1 at 3.20 and 2 at 3.21 Å)"}, "shortest_distances_of_other_pairs_Å": {"Tl–Tl": 3.95, "Er–Er": 3.96, "Er–Y": 3.96}, "lowest_mixture_of_other_formulas": [{"formula": "TlErS2", "space_group": "R-3m", "share_of_atoms": 0.667, "formation_energy_eV_per_atom": -1.74, "structure_is_from": "the Materials Project"}, {"formula": "TlYS2", "space_group": "R-3m", "share_of_atoms": 0.333, "formation_energy_eV_per_atom": -1.736, "structure_is_from": "the Materials Project"}], "energy_above_that_mixture_meV_per_atom": 0}, "notes_on_the_results": {"notes": ["Through its 6 S, each Tl shares edges with 6 Tl, 4 Er and 2 Y, and corners with 4 Er and 2 Y. Through its 6 S, Er shares edges with 6 Tl, 3 Er and 3 Y, and corners with 6 Tl. Through its 6 S, Y shares edges with 6 Tl and 6 Er, and corners with 6 Tl.", "The formation energy is relative to hcp Tl, hcp Er (taken without spin, though weak 5d moments would lower that metal by about 20 meV per atom in r²SCAN with 4f frozen), hcp Y (ferromagnetic in r²SCAN+rVV10, unlike the real metal; the moments lower that metal by about 40 meV per Y atom) and orthorhombic S₈.", "No moments survive from a start with parallel spins.", "The band gap is indirect, from the zone-boundary point k = (0, 0, 0.5) to the zone-boundary point k = (0, 1, 0). The least direct gap lies at the zone-boundary point k = (0, 0, 0.5). Here k is in the reciprocal axes of the conventional cell.", "In VASP's r²SCAN, the gap with spin–orbit coupling is 1.57 eV, against 1.69 eV without it. Its band edges weren't searched for again with spin–orbit coupling, so its gap with that may be too wide."], "on_the_method": {"known_error": "On compounds with a large volume per atom in our tests, it missed measured formation enthalpies by 0.06 eV per atom and volumes by 1.7% on average. Its competing phases and elements may have used any of our builds. Put on one zero, their energies agreed within 0.13 meV per atom in nine of ten, but about one magnetic run in fifty ended in another state."}}, "run_times": {"relaxation_and_ground_state": ["The learned potential PET-OMat, first guess at the structure, which DFT may not use (12 atoms): 5 s on 4 vCPUs (AMD EPYC).", "Our DFT code, r²SCAN+rVV10 single point (12 atoms, 32 k-points, spin-polarised): 18 s on 4 vCPUs (Intel Xeon).", "Our DFT code, r²SCAN+rVV10 relaxation, 2 runs (12 atoms): 5 s (32 k-points, 5 steps) and 14 s (180 k-points, 3 steps) on 16 vCPUs.", "Our DFT code, r²SCAN+rVV10 single point with band energies, 2 runs (12 atoms, 40 k-points): 5 s (bands at 76 k-points) and 13 s (bands at 45 k-points) on 16 vCPUs."]}}